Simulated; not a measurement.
{"material": "amorphous SiO₂/largely crystalline HfO₂ with an oxide layer of 50% Ca and 50% Sm", "family": "dipole layers between amorphous silica and largely crystalline hafnia", "design": {"dopant": "Sm", "codopant": "Ca", "share": 50}, "added_cations_1e14_per_cm2": {"Ca": 3.63, "Sm": 3.63}, "method": "Learned potentials made this structure. NEP89 quenched the two films, and PET-MAD relaxed them, and then, with every mass set to 25 u, melted the middle of the stack at 5000 K, held it at 3200 K for 4.5 ps, cooled it to 1400 K in 9 ps and then to 100 K, and relaxed it. r²SCAN in our DFT code at 500 eV (PAW, Γ point, dipole correction) then relaxed it for up to 12 steps, towards 0.12 eV/Å. Atoms tagged 0 stayed where the potentials put them, and those tagged 2 moved as one body. The undoped stacks' and crystalline oxides' values were calculated beforehand in our DFT code, with the same PAW files. A threshold shift is the vacuum step of a blank, which is the same stack with a layer of HfO₂, less this stack's. The learned potential is poor for open 4f shells, so it melted Y in place of Sm, and only the DFT relaxation tells the two apart. There Sm is trivalent, with its 4f electrons held in the core, so their levels are left out of the gap.", "check_against_measurements": "This method missed its check: for six elements, differences between mean shifts were 0.32 V off, where 0.25 was allowed and predicting no change gives 0.44. That supports a large change's direction, and not its size. The other quantities are unchecked. No measured shift was compared for Ca. No measured shift was compared for Sm.", "limits": "There is no silicon channel, gate metal or fixed charge, and the layer was put at the interface by hand. The potentials have no explicit long-range electrostatics. PET-MAD's energies favour large dipoles more than r²SCAN's do, so it probably exaggerates differences between layers. The slab's free faces can set its gap. The melt's height is fixed by an assumed volume for each oxide, which the added thickness mostly repeats.", "note": "This is one small glass. Its step scatters from glass to glass by 0.6 to 1.2 V, depending on the layer, so only the mean of many is a prediction. A state's shares are as our DFT code divides it among the atoms, and another division would give other shares.", "caution": "Some of these results are doubtful; see the notes after them.", "zero_of_the_shifts": "The blank only adds HfO₂ to HfO₂, which should shift nothing, yet its vacuum step lies 0.26 ± 0.05 V from that of the stack with no layer, for an unknown cause. So the zero of these shifts is unsure by about that much, and those from the blank were mostly more negative than the measured ones.", "threshold_shift_of_all_cells_V": {"mean": -0.645, "standard_error": 0.078, "cells": 128, "mean_from_the_stack_with_no_layer": -0.38}, "r2SCAN": {"vacuum_step_hafnia_less_silica_eV": -0.056, "slab_gap_eV": 4.005, "highest_filled_state_shares": {"O": 0.94, "Si": 0.0, "Hf": 0.04, "Sm": 0.02, "Ca": 0.0}, "lowest_empty_state_shares": {"O": 0.67, "Si": 0.2, "Hf": 0.03, "Sm": 0.05, "Ca": 0.05}, "threshold_shift_V": -1.529, "largest_force_left_eV_per_angstrom": 0.231, "dopants": {"Ca": {"effective_coordination_number": 4.42, "oxygen_bond_angstrom": 2.302, "share_of_its_oxygens_on_Si": 0.67, "share_of_its_oxygens_on_Hf": 0.27}, "Sm": {"effective_coordination_number": 5.82, "oxygen_bond_angstrom": 2.381, "share_of_its_oxygens_on_Si": 0.26, "share_of_its_oxygens_on_Hf": 0.63}}, "Si_O_Si_bridges": 42, "oxygens_on_one_Si": 12, "O_O_bonds": 0}, "structure_from_the_learned_potentials": {"cell_angstrom": [10.5, 10.5, 29.0], "elements": "O O Si O O O O Si O O O Si O O O Si O Si Si O O O O O O O Si O Si Si O O O Si O O Si O Si O Si O O O O Si O O Si O Si O O O O Si O O Si O O Si Si O O Si Si O Si Si O O O Hf O Hf O Hf Hf Hf Hf Hf O O O O O Hf O O O O O O O Hf O Hf O Hf O Hf O O Hf O Hf O Hf O O O Hf O O O O Hf O O O O O Hf O Hf Hf O O O Hf O Hf O O O O Hf O Hf O O O O O Sm Sm Ca O O O Sm O Ca O O O Sm Ca Ca O O", "tags": "011101100111100111110100110110010101000001100110000011000111101100001101111222121222221211121211222122211122121111222122121211211211111122222121111111111111111111", "positions_angstrom": [[8.967, 6.445, 8.329], [2.455, 0.293, 15.348], [1.378, 3.473, 11.975], [4.978, 6.715, 9.974], [9.405, 0.626, 8.215], [7.969, 9.055, 12.332], [9.143, 4.846, 10.429], [9.169, 3.607, 6.46], [5.308, 5.463, 5.501], [5.015, 3.073, 13.787], [8.632, 0.502, 10.831], [7.699, 7.551, 11.862], [3.585, 7.346, 12.22], [7.286, 8.563, 8.093], [1.901, 3.538, 7.742], [1.164, 0.443, 16.31], [7.588, 7.366, 10.292], [2.037, 4.315, 9.122], [9.685, 0.004, 9.676], [2.713, 9.424, 9.741], [4.008, 9.13, 7.582], [3.604, 4.714, 9.289], [6.119, 5.39, 7.934], [0.86, 5.498, 9.002], [1.384, 9.478, 12.121], [7.947, 0.782, 13.448], [3.455, 10.267, 8.577], [8.468, 4.158, 13.001], [1.971, 10.297, 10.898], [6.698, 5.622, 6.382], [3.082, 10.198, 5.42], [0.66, 0.462, 10.171], [2.336, 0.606, 7.753], [7.552, 0.128, 12.036], [7.866, 4.524, 6.035], [3.282, 0.669, 11.428], [9.377, 0.523, 6.588], [7.292, 7.122, 6.026], [1.704, 3.716, 6.139], [3.676, 7.601, 5.286], [1.979, 0.696, 6.158], [3.757, 0.759, 18.097], [6.226, 7.177, 12.442], [3.804, 6.419, 7.466], [4.608, 0.813, 9.1], [4.438, 3.608, 12.389], [6.024, 0.298, 11.435], [8.884, 2.026, 6.136], [8.414, 7.812, 9.003], [9.402, 3.874, 8.045], [4.685, 5.792, 8.657], [0.396, 0.261, 6.011], [1.583, 3.388, 10.346], [2.84, 3.827, 12.555], [2.661, 4.949, 5.576], [9.754, 5.168, 8.95], [0.123, 4.007, 5.778], [0.671, 2.225, 12.574], [8.541, 4.319, 14.685], [5.039, 5.045, 12.001], [8.994, 6.659, 12.342], [7.172, 8.71, 6.459], [9.351, 5.056, 12.027], [4.881, 2.642, 11.138], [8.358, 9.813, 6.09], [4.127, 9.036, 5.965], [3.829, 6.07, 5.883], [2.122, 2.226, 5.582], [4.849, 6.597, 11.618], [4.74, 1.092, 10.757], [5.762, 9.239, 5.793], [9.58, 8.861, 9.481], [0.39, 1.629, 19.592], [7.221, 3.26, 18.124], [9.604, 5.479, 14.962], [3.769, 9.433, 22.179], [0.268, 5.552, 23.659], [2.016, 1.597, 23.282], [5.208, 3.966, 15.57], [7.265, 4.189, 22.189], [5.514, 5.94, 19.352], [2.018, 6.849, 23.287], [9.007, 5.6, 21.708], [7.269, 7.997, 23.714], [9.005, 0.349, 21.696], [0.267, 7.995, 23.71], [0.856, 1.942, 16.847], [0.267, 4.186, 22.184], [8.676, 1.811, 18.211], [4.358, 5.741, 15.48], [9.138, 9.631, 18.06], [5.52, 8.319, 21.898], [9.014, 4.386, 18.011], [2.016, 5.598, 21.704], [6.122, 10.046, 17.679], [0.27, 8.347, 18.425], [7.265, 2.744, 23.712], [7.267, 9.435, 22.179], [9.014, 3.073, 21.896], [9.002, 5.792, 19.526], [9.016, 8.319, 21.895], [0.266, 9.434, 22.181], [7.262, 0.302, 23.654], [0.168, 4.378, 20.04], [7.366, 8.366, 17.85], [0.331, 9.636, 20.083], [9.013, 1.599, 23.282], [5.515, 3.073, 21.898], [2.193, 0.42, 19.572], [5.518, 5.601, 21.706], [1.397, 10.058, 17.723], [9.192, 7.128, 17.896], [0.147, 3.113, 18.277], [7.062, 4.85, 15.193], [3.768, 0.299, 23.652], [2.019, 3.07, 21.893], [0.267, 2.742, 23.705], [9.164, 0.39, 19.592], [5.514, 0.35, 21.694], [3.768, 7.994, 23.71], [7.259, 4.46, 19.925], [2.017, 8.32, 21.895], [7.285, 9.93, 20.008], [5.519, 6.848, 23.292], [5.87, 2.151, 19.152], [3.917, 2.987, 18.517], [5.515, 1.595, 23.282], [0.441, 6.861, 19.754], [3.899, 4.511, 20.058], [0.259, 0.302, 23.652], [5.388, 0.238, 19.49], [7.851, 8.321, 15.892], [2.052, 5.555, 19.634], [4.468, 8.825, 15.473], [3.739, 9.612, 20.078], [3.341, 1.922, 20.103], [7.264, 5.552, 23.67], [9.016, 6.85, 23.291], [3.764, 2.742, 23.712], [3.767, 4.186, 22.186], [2.014, 0.347, 21.699], [2.03, 4.046, 18.265], [3.767, 5.552, 23.661], [3.542, 6.744, 18.974], [5.478, 4.451, 17.882], [4.57, 0.54, 16.181], [3.566, 7.289, 16.776], [6.156, 7.146, 14.969], [3.909, 2.76, 16.492], [1.316, 7.408, 17.034], [8.964, 2.904, 15.312], [8.304, 1.008, 15.787], [1.108, 7.803, 14.18], [1.309, 7.119, 12.185], [10.315, 10.443, 15.496], [7.286, 7.013, 19.596], [0.481, 4.896, 12.219], [10.044, 7.415, 15.528], [2.909, 9.062, 13.85], [10.366, 0.4, 13.217], [6.51, 2.266, 16.403], [5.737, 7.145, 17.61]]}, "structure_after_r2SCAN": {"cell_angstrom": [10.5, 10.5, 29.0], "elements": "O O Si O O O O Si O O O Si O O O Si O Si Si O O O O O O O Si O Si Si O O O Si O O Si O Si O Si O O O O Si O O Si O Si O O O O Si O O Si O O Si Si O O Si Si O Si Si O O O Hf O Hf O Hf Hf Hf Hf Hf O O O O O Hf O O O O O O O Hf O Hf O Hf O Hf O O Hf O Hf O Hf O O O Hf O O O O Hf O O O O O Hf O Hf Hf O O O Hf O Hf O O O O Hf O Hf O O O O O Sm Sm Ca O O O Sm O Ca O O O Sm Ca Ca O O", "tags": "011101100111100111110100110110010101000001100110000011000111101100001101111222121222221211121211222122211122121111222122121211211211111122222121111111111111111111", "positions_angstrom": [[8.967, 6.445, 8.329], [2.522, 0.476, 15.048], [1.434, 3.505, 11.942], [5.033, 6.75, 9.926], [9.405, 0.626, 8.215], [8.002, 9.101, 12.293], [9.142, 4.864, 10.43], [9.169, 3.607, 6.46], [5.308, 5.463, 5.501], [5.01, 3.13, 13.698], [8.574, 0.529, 10.755], [7.782, 7.58, 11.855], [3.77, 7.406, 12.188], [7.286, 8.563, 8.093], [1.901, 3.538, 7.742], [1.271, 0.446, 16.063], [7.616, 7.359, 10.296], [2.032, 4.326, 9.118], [9.668, -0.016, 9.668], [2.678, 9.364, 9.67], [4.008, 9.13, 7.582], [3.596, 4.738, 9.298], [6.119, 5.39, 7.934], [0.86, 5.498, 9.002], [1.366, 9.218, 12.116], [7.972, 0.856, 13.377], [3.455, 10.267, 8.577], [8.542, 4.184, 13.015], [1.931, 10.08, 10.907], [6.698, 5.622, 6.382], [3.082, 10.198, 5.42], [0.625, 0.364, 10.287], [2.336, 0.606, 7.753], [7.542, 0.167, 12.008], [7.866, 4.524, 6.035], [3.278, 0.45, 11.458], [9.377, 0.523, 6.588], [7.292, 7.122, 6.026], [1.704, 3.716, 6.139], [3.676, 7.601, 5.286], [1.979, 0.696, 6.158], [3.794, 1.021, 17.782], [6.333, 7.154, 12.432], [3.804, 6.419, 7.466], [4.608, 0.813, 9.1], [4.444, 3.668, 12.308], [5.989, 0.301, 11.456], [8.884, 2.026, 6.136], [8.414, 7.812, 9.003], [9.402, 3.874, 8.045], [4.685, 5.792, 8.657], [0.396, 0.261, 6.011], [1.601, 3.357, 10.321], [2.867, 4.088, 12.463], [2.661, 4.949, 5.576], [9.754, 5.168, 8.95], [0.123, 4.007, 5.778], [0.866, 2.234, 12.617], [8.693, 4.387, 14.694], [5.159, 5.028, 11.85], [9.061, 6.7, 12.353], [7.172, 8.71, 6.459], [9.386, 5.096, 12.018], [4.702, 2.595, 11.108], [8.358, 9.813, 6.09], [4.127, 9.036, 5.965], [3.829, 6.07, 5.883], [2.122, 2.226, 5.582], [4.99, 6.608, 11.568], [4.683, 1.036, 10.768], [5.762, 9.239, 5.793], [9.575, 8.858, 9.455], [0.436, 1.889, 19.334], [7.272, 3.57, 17.79], [9.824, 5.551, 14.822], [3.79, 9.676, 21.878], [0.288, 5.795, 23.358], [2.037, 1.84, 22.981], [5.275, 4.254, 15.391], [7.285, 4.432, 21.888], [5.497, 6.218, 19.092], [2.038, 7.092, 22.986], [9.028, 5.842, 21.406], [7.29, 8.24, 23.412], [9.025, 0.591, 21.394], [0.287, 8.238, 23.408], [0.922, 1.872, 16.746], [0.287, 4.429, 21.883], [8.667, 2.086, 18.045], [4.458, 6.02, 15.149], [9.242, 9.938, 17.803], [5.54, 8.562, 21.597], [9.067, 4.666, 17.714], [2.036, 5.841, 21.402], [6.297, 10.423, 17.364], [0.295, 8.524, 18.345], [7.285, 2.987, 23.41], [7.287, 9.678, 21.878], [9.034, 3.316, 21.594], [8.999, 5.997, 19.306], [9.036, 8.562, 21.594], [0.286, 9.677, 21.879], [7.282, 0.545, 23.352], [0.178, 4.623, 19.701], [7.379, 8.658, 17.752], [0.391, 9.929, 19.803], [9.033, 1.841, 22.98], [5.536, 3.315, 21.596], [2.254, 0.674, 19.263], [5.539, 5.844, 21.404], [1.602, 9.922, 17.378], [9.197, 7.412, 17.738], [0.178, 3.326, 17.951], [7.246, 5.01, 15.203], [3.789, 0.542, 23.351], [2.039, 3.312, 21.591], [0.288, 2.985, 23.403], [9.222, 0.683, 19.353], [5.534, 0.592, 21.392], [3.788, 8.236, 23.408], [7.303, 4.692, 19.637], [2.038, 8.562, 21.594], [7.308, 10.123, 19.686], [5.539, 7.091, 22.99], [5.906, 2.448, 18.841], [3.955, 3.276, 18.274], [5.535, 1.838, 22.981], [0.345, 7.154, 19.757], [3.881, 4.778, 19.736], [0.279, 0.544, 23.35], [5.408, 0.563, 19.206], [7.982, 8.661, 15.755], [1.998, 5.884, 19.23], [4.687, 9.137, 15.134], [3.777, 9.876, 19.768], [3.464, 2.112, 19.843], [7.284, 5.795, 23.368], [9.036, 7.092, 22.99], [3.784, 2.984, 23.41], [3.788, 4.428, 21.885], [2.034, 0.589, 21.398], [2.025, 4.231, 17.976], [3.787, 5.794, 23.36], [3.629, 7.04, 18.756], [5.516, 4.747, 17.593], [4.711, 0.909, 15.808], [3.45, 7.621, 16.431], [6.258, 7.465, 14.921], [3.903, 3.131, 16.253], [1.349, 7.088, 17.369], [9.106, 3.006, 15.397], [8.327, 0.901, 15.865], [1.771, 7.818, 14.684], [1.779, 6.728, 12.806], [10.433, 10.396, 15.262], [7.283, 7.264, 19.391], [0.505, 4.887, 12.177], [10.135, 7.539, 15.526], [3.171, 9.346, 13.582], [10.353, 0.454, 13.066], [6.531, 2.514, 16.153], [5.8, 7.471, 17.34]]}, "notes_on_the_results": {"known_limit": "Where our DFT code holds a lanthanide's 4f shell in the core, it uses pslibrary's PAW files with an added f projector. That projector was set by agreement with VASP, so a repeat in VASP isn't wholly independent. "}, "run_times": ["melt and quench of 2 cells with the learned potential PET-MAD, 64 runs (162 atoms): 2,143 to 5,808 s each on 4 vCPUs (AMD EPYC, Intel Xeon).", "r²SCAN relaxation in our DFT code, 128 runs (162 atoms): 126 to 911 s each on 16 vCPUs (AMD EPYC, Intel Xeon).", "HSE06 single point in our DFT code, 4 runs (162 atoms): 661 to 1,191 s each on 16 vCPUs (AMD EPYC, Intel Xeon)."]}